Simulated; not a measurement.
{"formula": "ScNiSi3", "space_group": "Cmmm", "property": "electric field gradients and quadrupole couplings", "method": {"name": "r²SCAN", "program": "our DFT code", "known_error": "In our tests on 74 crystals, 83 quadrupole couplings of various elements lay typically 10% from the measured ones, and within 25% four times in five, though small ones can be far off."}, "notes": ["The gradients are for atoms at rest. Vzz is the tensor's principal value of largest size. A coupling is the size of eQVzz/h, for the isotope's tabulated quadrupole moment Q (Stone, IAEA, INDC(NDS)-0833, 2021). A site's number counts its element's sites in the structure's order.", "The gradient at Ni is less sure than the known error says. In our repeats of gradients over 0.3 × 10²¹ V/m² that passed our other checks, our DFT code's and VASP's sizes differed by over a quarter at 17 of 48 sites of Ni and 12 of 44 of Ir, against 4% of all others."], "caution": "Some of these results are doubtful; see the notes after them.", "structure": {"cell": {"a": 3.84, "b": 20.582, "c": 3.816}, "sites": [["Sc", "4i", 0, 0.1697, 0], ["Ni", "4j", 0, 0.3877, 0.5], ["Si", "4i", 0, 0.443, 0], ["Si", "4j", 0, 0.0573, 0.5], ["Si", "4j", 0, 0.2817, 0.5]], "relaxed_in": "r²SCAN", "starting_structure": "a calculated one from the Materials Project"}, "values": {"sites": {"Sc": {"Vzz_1e21_V_per_m2": 0.93, "asymmetry": 0.29, "Vzz_axis": "along b", "isotope": "45Sc", "quadrupole_coupling_size_MHz": 4.92, "highest_NQR_line_MHz": 1.05}, "Ni": {"Vzz_1e21_V_per_m2": -1.79, "asymmetry": 0.09, "isotope": "61Ni", "quadrupole_coupling_size_MHz": 7.0, "highest_NQR_line_MHz": 3.5}, "Si1": {"Vzz_1e21_V_per_m2": 4.72, "asymmetry": 0.37}, "Si2": {"Vzz_1e21_V_per_m2": 4.66, "asymmetry": 0.33}, "Si3": {"Vzz_1e21_V_per_m2": -2.64, "asymmetry": 0.37}}}, "ground_state": {"method": "r²SCAN", "program": "our DFT code", "energy_above_hull_meV_per_atom": 0, "magnetic_order": "none"}, "notes_on_the_results": {"notes": ["At Ni, Si1, Si2 and Si3, a coarser mesh of k-points may change the gradient by up to a quarter, or by 0.04 × 10²¹ V/m² where it is small."]}, "run_times": {"this_property": ["Our DFT code, r²SCAN single point with electric field gradients, 2 runs (10 atoms): 11 s (1,512 k-points) and 19 s (2,700 k-points) on 16 vCPUs (AMD EPYC)."]}}